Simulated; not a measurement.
{"formula": "HfW2O8", "space_group": "P-3m1", "property": "effective masses", "method": {"name": "r²SCAN+rVV10 without spin–orbit coupling or phonons, as the bare bands' conductivity masses, averaged over each edge's carriers at 300 K", "program": "The DFT code and BoltzTraP2 26.3.1", "known_error": "We have no test on bands as narrow as its holes', whose masses depend strongly on the functional, and whose real carriers often hop as small polarons, while in our tests the electrons' masses of 12 semiconductors were 8% off HSE06's."}, "notes": ["A carrier's mass is the harmonic mean over directions.", "The distance to the next band is the least at one k-point, among the states within 0.1 eV of the edge.", "Spin–orbit coupling on its heavy atoms can change the masses markedly.", "Coordinates of k are in the reciprocal axes of the conventional cell.", "The remaining notes are on the crystal's structure and ground state.", "In a wide-gap oxide of Ti, V, Nb, Ta, Mo or W, the gap in r²SCAN+rVV10 is typically 0 to 15% below the measured edge of absorption, by our tests.", "With spin–orbit coupling a gap in r²SCAN+rVV10 is usually too narrow, so it needn't be nearer the real one than the gap without."], "caution": "Some of these results are doubtful; see the notes after them.", "values": {"electron_mass_mₑ": 0.95, "electron_masses_by_direction_mₑ": {"in the ab plane": 0.68, "along c": 4.6}, "electron_density_of_states_mass_mₑ": 1.9, "effective_density_of_conduction_states_at_300_K_per_cm3": 6.5e+19, "conduction_bottom_at": "Γ", "distance_to_the_next_conduction_band_eV": 0.0, "hole_mass_mₑ": 4.2, "hole_masses_by_direction_mₑ": {"in the ab plane": 3.7, "along c": 5.4}, "hole_density_of_states_mass_mₑ": 13, "effective_density_of_valence_states_at_300_K_per_cm3": 1.2e+21, "valence_top_at": "near k = (0, 0.33, 0.16)", "distance_to_the_next_valence_band_eV": 0.0}, "structure": {"cell": {"a": 5.896, "c": 5.618}, "sites": [["Hf", "1a", 0, 0, 0], ["W", "2d", "1/3", "2/3", 0.3063], ["O", "2d", "1/3", "2/3", 0.6127], ["O", "6i", 0.1665, 0.8335, 0.2066]], "relaxed_in": "r²SCAN+rVV10", "starting_structure": "a calculated one from the Open Quantum Materials Database"}, "ground_state": {"method": "r²SCAN+rVV10", "program": "dft", "energy_above_hull_meV_per_atom": 77, "magnetic_order": "none"}, "notes_on_the_results": {"notes": ["Two bands meet at the conduction bottom.", "With spin–orbit coupling the valence top is at Γ, so the holes' masses may differ from these."]}, "run_times": {"this_property": ["r²SCAN+rVV10 single point with band energies, 2 runs (11 atoms, 4×4×4 k-mesh): 7 s (bands at 1 k-point) and 9 s (bands at 51 k-points) on 4 vCPUs (AMD EPYC).", "r²SCAN+rVV10 single point with band energies, 4 runs (11 atoms, 4×4×4 k-mesh): from 8 s (bands at 104 k-points) to 9 s (bands at 320 k-points) on 16 vCPUs (AMD EPYC), summing to 34 s.", "BoltzTraP2, band interpolation and Boltzmann transport (11 atoms, 7 bands, 384 irreducible k-points): 7 s on 4 vCPUs (Intel Xeon).", "Together these used 11 vCPU-minutes."]}}